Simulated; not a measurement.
{"formula": "NaEuCoH6", "space_group": "F-43m", "property": "Bader charges", "method": {"name": "r²SCAN, with Bader's analysis of the density", "program": "our DFT code", "known_error": "In our tests on over 100 crystals, our DFT code's and VASP's mean charges of an element differed by 0.01 e in the median, and by about 0.3 e at most, in perchlorates, where our DFT code's match a calculation with all the electrons."}, "notes": ["A Bader charge is not an oxidation state: in a salt it's usually smaller, and in an alloy it also counts how the atoms share the space.", "Our own script averages the atoms' charges, and gives any maximum of the density on a bond between two like atoms of a non-metal or metalloid to those atoms.", "Electrons between the atoms, as in an electride, count as an atom's unless the density has a maximum there.", "The remaining notes are on the crystal's structure and ground state.", "r²SCAN can make the volume of a compound of divalent Eu 5% too small.", "r²SCAN can choose the wrong magnetic order in a metal."], "caution": "The crystal's structure or ground state is in some doubt; see the notes after the results.", "structure": {"cell": {"a": 7.095}, "sites": [["Na", "4a", 0, 0, 0], ["Eu", "4b", 0.5, 0.5, 0.5], ["Co", "4c", 0.25, 0.25, 0.25], ["H", "24g", 0.032, 0.25, 0.25]], "relaxed_in": "r²SCAN", "starting_structure": "a calculated one, made by putting other elements into a structure from the Materials Project or the Crystallography Open Database and relaxing it with the learned potential PET-OMat"}, "values": {"mean_charges_e": {"Na": 0.85, "Eu": 1.54, "Co": 0.36, "H": -0.46}, "mean_basin_volumes_Å3": {"Na": 8.8, "Eu": 18.9, "Co": 10.9, "H": 8.5}}, "ground_state": {"method": "r²SCAN", "program": "our DFT code", "energy_above_hull_meV_per_atom": 0, "magnetic_order": "ferromagnetic"}, "notes_on_the_results": {"notes": ["The remaining notes are on the crystal's structure and ground state.", "r²SCAN puts europium's filled 4f states too high, which often closes a gap, and then makes its magnetic order unreliable. In that functional the crystal's electrons nearly fill whole bands, so the real one may well be a semiconductor."]}, "run_times": {"this_property": ["Our DFT code, r²SCAN single point with Bader charges (9 atoms, 1,024 k-points, spin-polarised): 27 s on 4 vCPUs (Intel Xeon)."]}}